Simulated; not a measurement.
{"step": "a step that breaks F254–H255 and forms Si181–F254 and N219–H255, which the search gave in place of Si–N + HF → Si–F + H–N", "site": "one of the stack's own Si–N bonds", "place": "0.5 Å into the Si from interface 1, Si(001) under Si₃N₄", "stack": "Si₃N₄ on Si(001)", "model": "The clean cell has 253 atoms and is 11.5 × 11.5 Å in the plane. It repeats 19 Å of Si and 10 Å of amorphous Si₃N₄, with no vacuum. In the plane the Si has r²SCAN's lattice constant (a = 5.444 Å). The film is one small network of about 2.9 g/cm³, which stands in for the glass. 12% of its atoms are H, which its band edges and permittivity leave out. The channel's atoms with one, two and three bonds to N number 1, 6 and 2 at interface 1, and 2, 5 and 3 at interface 2. The cell has one twofold N atom and one fourfold N atom. The cell is one of 48 networks that were annealed by switching bonds under a model of springs, with 18 H atoms on chosen sorts of site. The learned potential PET-MAD relaxed the lowest, and r²SCAN chose among eight for a low energy, a clean gap, a small field in the channel and a usual density. The cell was aged until 47 anneals and pushes with PET-MAD proposed nothing that r²SCAN put 0.01 eV lower. r²SCAN then relaxed its atoms and its period. A real interface has many local structures, and this is only one.", "method": "Plane-wave PAW DFT in our DFT code, with waves that fade out about a cutoff of 510 eV and end at 561, the one k-point (¼, ¼, ¼) and 0.01 eV of Gaussian smearing. A model of springs sketched routes for this step, with its possible partners and the sides from which they meet. PET-MAD and another learned potential followed those, and proposed 2 routes. The meta-GGA r²SCAN took a single point at each one's top, and relaxed the ends of each, with all atoms free in a fixed lattice. It ran a climbing-image nudged elastic band of five inner images on 1 of them. The screened hybrid HSE06 then relaxed that route's ends and band again. The values in the double range-separated hybrid HISS are single points on HSE06's structures. The values in r²SCAN+rVV10 and the GGA RPBE are single points on r²SCAN's structures. The periodic images of each stage's fitted dipole are removed by this study's own model of layered dielectrics. Every functional's start, top and end were solved with a search for lower electronic states. This is one step at one site of one model, and another mechanism can be lower. The energies have no vibrations, tunnelling or temperature.", "known_errors": "Against 10 measured activation energies of H₂'s reaction with dangling bonds and of the H's loss, with zero-point terms, HSE06 was 0.35 eV off on average (16% of their size). That missed our marks, but beat predicting no change between like cases. The others' mean misses were: HISS 0.36 eV (17%), r²SCAN 0.39 eV (18%). At the Si and Ge of a channel, its barriers counted from H₂ in the gas were on average 0.33 eV too low (21%), and its energies to free an H atom 0.48 eV too high (18%). Some of the measured barriers count from H₂ dissolved in the oxide, which could move that first error by 0.1 eV (6%) either way. Those are all in Si, SiGe, SiC or SiO₂, and no other material's, passivant's or step's energy was checked. In 162 cases drawn at random, a wider search from another seed found a top over 0.1 eV lower in r²SCAN for 11, by up to 1.05 eV (65% of its barrier). In 124 cases, VASP's r²SCAN barrier on the same structures differed by 0.01 eV on average (0.9%).", "notes": ["The path was begun for the named step, so a more direct one between these ends can be much lower.", "In HSE06 and r²SCAN the step between the relaxed ends differs from its name, as Si109–N219 is bonded at both ends, Si181–F254 also forms and Si109–F254 is parted at both ends.", "In HSE06 and r²SCAN no part of the molecule ends on the bond's own Si109."], "conventions": "The reaction energy is the end's less the start's. Each is this route's own local minimum, with the reactants or the products side by side, and their lowest form can lie well under it. Atoms keep their numbers in the clean stack, but for added ones and the site's own H, which follow those, and z runs across the layers. Each near atom is given in one periodic image, so a bond may cross the cell's edge. An IAO charge is an atom's charge in our DFT code's intrinsic atomic orbitals.", "bonds_in_HSE06": {"broken": ["F254–H255"], "formed": ["Si181–F254", "N219–H255"]}, "barrier_eV": {"HSE06": 0.57, "HISS": 0.6, "r²SCAN": 0.56, "r²SCAN+rVV10": 0.56, "RPBE": 0.56}, "reverse_barrier_eV": {"HSE06": 0.69, "HISS": 0.75, "r²SCAN": 0.69, "r²SCAN+rVV10": 0.69, "RPBE": 0.58}, "reaction_energy_eV": {"HSE06": -0.12, "HISS": -0.15, "r²SCAN": -0.14, "r²SCAN+rVV10": -0.13, "RPBE": -0.03}, "eV over the neutral site alone and HF in the gas": {"start": {"HSE06": 0.19, "HISS": 0.15, "r²SCAN": -0.05, "r²SCAN+rVV10": -0.24, "RPBE": 0.56}, "top": {"HSE06": 0.76, "HISS": 0.75, "r²SCAN": 0.51, "r²SCAN+rVV10": 0.32, "RPBE": 1.12}, "end": {"HSE06": 0.07, "HISS": 0.0, "r²SCAN": -0.19, "r²SCAN+rVV10": -0.37, "RPBE": 0.54}}, "agreement_of_the_functionals": {"spread_of_the_barrier": "0.04 eV, or 7% of HSE06's barrier", "all_give_the_reaction_energy_one_sign": true}, "paths": {"HSE06": {"distance_along_it_angstrom": [0.0, 0.75, 1.49, 2.16, 2.8, 3.35, 3.8], "uncorrected_energy_eV": [0.0, 0.15, 0.41, 0.53, 0.57, 0.1, -0.11], "lengths_angstrom": {"Si109–N219": [1.87, 1.88, 1.9, 1.92, 1.96, 2.04, 2.09], "Si109–F254": [3.9, 3.49, 3.07, 2.75, 2.57, 2.5, 2.51], "Si181–F254": [4.72, 4.25, 3.65, 3.01, 2.4, 1.83, 1.7], "N219–H255": [1.78, 1.56, 1.48, 1.44, 1.34, 1.05, 1.03], "F254–H255": [0.95, 0.97, 0.97, 0.99, 1.05, 1.5, 1.76]}}, "r²SCAN": {"distance_along_it_angstrom": [0.0, 0.7, 1.28, 1.98, 2.7, 3.26, 3.74], "uncorrected_energy_eV": [0.0, 0.13, 0.35, 0.51, 0.56, 0.11, -0.13], "lengths_angstrom": {"Si109–N219": [1.88, 1.88, 1.9, 1.93, 1.98, 2.06, 2.12], "Si109–F254": [3.89, 3.53, 3.19, 2.84, 2.59, 2.49, 2.54], "Si181–F254": [4.7, 4.26, 3.81, 3.16, 2.46, 1.87, 1.7], "N219–H255": [1.77, 1.57, 1.49, 1.44, 1.33, 1.05, 1.03], "F254–H255": [0.96, 0.98, 0.98, 0.99, 1.07, 1.51, 1.77]}}}, "hydrogen's_vibrations_in_r²SCAN": {"moving_atoms_with_all_others_held": ["H255"], "harmonic_modes_per_cm": {"start": [764, 823, 3081], "top": [1180, 1231, 1503], "end": [1013, 1117, 3227]}, "note": "The top's unstable mode needs atoms that are held here, so it isn't among these, and the top's zero-point term keeps a mode too many.", "zero_point_energy_to_add_eV": {"barrier": {"H": -0.047, "D": -0.033}, "reverse_barrier": {"H": -0.089, "D": -0.063}, "reaction_energy": {"H": 0.043, "D": 0.03}}}, "rates": {"about": "Estimates as (kT/h) exp(−barrier/kT), with any zero-point term above, and with no entropy or tunnelling. They are for atoms that already lie as at that end, so the supply of a reactant isn't in them. A barrier under 0.15 eV has none, nor has a path with no top between its ends, or an end that is held or that lies over a dip. The isotope ratio is from the harmonic partition functions of the modes above. An error of 0.1 eV is a factor of 18 at 125 °C, and of 6 at 400 °C.", "forward at 125 °C": {"log10_per_second": {"HSE06": 6.3, "HISS": 5.9, "r²SCAN": 6.4, "r²SCAN+rVV10": 6.4, "RPBE": 6.4}, "spread_in_decades": 0.5, "rate_over_that_with_D_for_every_moving_H": 1.6}, "forward at 400 °C": {"log10_per_second": {"HSE06": 9.2, "HISS": 9.0, "r²SCAN": 9.3, "r²SCAN+rVV10": 9.3, "RPBE": 9.3}, "spread_in_decades": 0.3, "rate_over_that_with_D_for_every_moving_H": 1.3}, "reverse at 125 °C": {"log10_per_second": {"HSE06": 5.3, "HISS": 4.6, "r²SCAN": 5.3, "r²SCAN+rVV10": 5.3, "RPBE": 6.7}, "spread_in_decades": 2.1, "rate_over_that_with_D_for_every_moving_H": 2.2}, "reverse at 400 °C": {"log10_per_second": {"HSE06": 8.6, "HISS": 8.2, "r²SCAN": 8.6, "r²SCAN+rVV10": 8.6, "RPBE": 9.5}, "spread_in_decades": 1.3, "rate_over_that_with_D_for_every_moving_H": 1.5}}, "electrons_in_HSE06": {"gap of Si, eV": 1.13, "start": {"iao_charges": {"F254": -0.49, "H255": 0.43, "Si109": 0.78, "N219": -1.02}}, "top": {"iao_charges": {"F254": -0.53, "H255": 0.38, "Si109": 0.77, "N219": -0.99}}, "end": {"iao_charges": {"F254": -0.57, "H255": 0.33, "Si109": 0.76, "N219": -0.88}}}, "ends_in_HSE06": {"start": [{"atom": "F254", "bonds_angstrom": {"H255": 0.953}}, {"atom": "H255", "bonds_angstrom": {"F254": 0.953}}, {"atom": "Si109", "bonds_angstrom": {"N211": 1.774, "N219": 1.869, "Si100": 2.37, "Si105": 2.523}, "bond_angles_degrees": [98.6, 104.4, 108.0, 114.5, 114.6, 115.6]}, {"atom": "N219", "bonds_angstrom": {"Si186": 1.831, "Si112": 1.837, "Si109": 1.869}, "bond_angles_degrees": [115.1, 119.5, 121.4]}], "end": [{"atom": "F254", "bonds_angstrom": {"Si181": 1.696}}, {"atom": "H255", "bonds_angstrom": {"N219": 1.026}}, {"atom": "Si109", "bonds_angstrom": {"N211": 1.744, "N219": 2.086, "Si100": 2.338, "Si105": 2.505}, "bond_angles_degrees": [100.4, 108.4, 109.2, 110.1, 111.0, 117.2]}, {"atom": "N219", "bonds_angstrom": {"H255": 1.026, "Si112": 1.858, "Si186": 1.93, "Si109": 2.086}, "bond_angles_degrees": [92.8, 92.9, 102.1, 117.7, 117.7, 121.4]}]}, "near_atoms_in_HSE06_angstrom": {"start": {"H255": [0.61, -0.88, 0.12], "F254": [1.34, -1.47, 0.29], "N219": [-0.94, -0.37, -0.59], "Si109": [-0.8, 1.33, -1.37], "Si186": [-1.87, -0.63, 0.96], "Si112": [-0.67, -1.78, -1.74], "N239": [-2.13, 0.93, 1.55], "N229": [-1.08, -2.01, 1.72], "N211": [-1.28, 2.53, -0.16], "Si181": [-0.14, 2.92, 1.16], "N206": [0.55, -0.4, 3.24], "N224": [2.51, 0.75, 1.61], "Si105": [1.38, 1.82, -2.53], "N225": [-0.58, -3.31, -0.87], "N245": [1.4, 3.12, 0.33], "N230": [0.47, 2.4, 2.71], "N248": [3.71, -0.41, -0.66], "Si174": [-2.84, 2.26, 0.65], "Si184": [-1.4, -3.39, 0.68], "Si163": [2.76, 2.34, 1.09], "Si177": [-0.12, 1.13, 3.73], "N133": [-3.53, -1.11, 1.08], "H142": [1.4, -3.17, 1.76], "Si191": [3.8, -0.28, 1.11], "Si113": [3.39, -1.81, -1.71], "Si100": [-2.46, 1.79, -3.0], "N141": [1.37, -3.11, 2.78], "N242": [3.39, -1.4, 2.42], "Si103": [-2.57, -1.8, -3.1], "N151": [3.48, -3.39, -0.95]}, "top, those over 0.1 Å from the start": {"H255": [0.0, 0.0, 0.0], "F254": [0.67, 0.67, 0.47], "N219": [-1.09, -0.4, -0.67], "Si109": [-0.87, 1.39, -1.45], "Si181": [-0.08, 2.85, 1.12], "N224": [2.72, 0.84, 1.8], "N248": [3.6, -0.41, -0.6], "Si163": [2.83, 2.39, 1.15], "H142": [1.38, -3.32, 1.78]}, "end, those over 0.1 Å from the start": {"H255": [-0.07, -0.36, -0.19], "F254": [0.28, 1.09, 0.74], "N219": [-0.98, -0.44, -0.66], "Si109": [-0.86, 1.49, -1.46], "Si112": [-0.71, -1.87, -1.81], "N211": [-1.36, 2.64, -0.26], "Si181": [-0.05, 2.72, 1.11], "N224": [2.64, 0.81, 1.72], "N230": [0.55, 2.46, 2.79], "N248": [3.6, -0.41, -0.62], "H142": [1.35, -3.39, 1.83]}}, "other_routes_in_r²SCAN": ["Its start relaxed to quite another structure."], "run_times": ["r²SCAN relaxation in our DFT code (253 atoms): 48 s on 16 vCPUs (AMD EPYC).", "r²SCAN single point with a search for lower states in our DFT code, 4 runs (253 to 255 atoms): 81 to 174 s each on 16 vCPUs (AMD EPYC).", "sketches of the reaction's routes from a model of springs: 5 s on 2 vCPUs (AMD EPYC).", "searches for saddles and their ends with a learned potential, and not DFT (255 atoms): 28 s on one shared H100.", "r²SCAN single point in our DFT code, 2 runs (255 atoms): 81 to 195 s each on 16 vCPUs (Intel Xeon).", "r²SCAN relaxation of a reaction's end in our DFT code, 4 runs (255 atoms): 57 to 268 s each on 16 vCPUs (AMD EPYC, Intel Xeon).", "search of the reaction's routes with the learned potential PET-MAD (255 atoms): 997 s on 16 vCPUs (AMD EPYC).", "r²SCAN elastic band in our DFT code (255 atoms): 642 s on 16 vCPUs (AMD EPYC).", "HSE06 relaxation in our DFT code (253 atoms): 280 s on 16 vCPUs (AMD EPYC).", "HSE06 single point with a search for lower states in our DFT code, 4 runs (253 to 255 atoms): 389 to 607 s each on 32 vCPUs (AMD EPYC, Intel Xeon).", "HSE06 relaxation of a reaction's end in our DFT code, 2 runs (255 atoms): 450 to 632 s each on 16 vCPUs (Intel Xeon).", "HSE06 elastic band in our DFT code (255 atoms): 2,198 s on 32 vCPUs (Intel Xeon).", "HISS single point with a search for lower states in our DFT code, 4 runs (253 to 255 atoms): 376 to 1,262 s each on 32 vCPUs (AMD EPYC, Intel Xeon).", "RPBE single point with a search for lower states in our DFT code, 4 runs (253 to 255 atoms): 90 to 155 s each on 16 vCPUs (AMD EPYC, Intel Xeon).", "r²SCAN+rVV10 single point with a search for lower states in our DFT code, 4 runs (253 to 255 atoms): 90 to 125 s each on 16 vCPUs (AMD EPYC, Intel Xeon).", "r²SCAN displacements of hydrogen in our DFT code, 3 runs (255 atoms): 206 to 453 s each on 16 vCPUs (Intel Xeon)."]}